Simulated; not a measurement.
{"formula": "BaGa", "space_group": "R-3m", "property": "one free layer's structure and bands, and the energy to peel it off the crystal", "method": {"name": "r²SCAN+rVV10", "program": "dft", "known_error": "In our tests its exfoliation energies lay within the wide scatter of measurements for three crystals and 35% under the one measurement for a fourth, and of gapless layers only graphene has been compared, whose work function it put 0.3 eV too low."}, "notes": ["Those differ slightly, which adds to the error of any difference between the runs, and can by itself fail a check.", "The layer's values leave out spin–orbit coupling.", "The layer was relaxed with about 14 Å of vacuum between its images, keeping its symmetry, and wasn't tested for distortions or unstable vibrations. Its cell is converged to about 0.3% by its stress, with any steps made between relaxations in fixed cells.", "The space group and the ground state are the bulk crystal's, as are the sizes of the errors in the later notes, though their warnings about the method hold for the layer too."], "caution": "Some of these results are doubtful; see the notes after them.", "structure": {"free_layer": {"layer_group_in_its_standard_setting": "p6/mmm", "cell": {"a": 4.435, "b": 4.435, "gamma": 120.0}, "columns": ["element", "x", "y", "height_Å"], "atoms": [["Ba", 0.0, 0.0, -2.332], ["Ba", 0.0, 0.0, 2.332], ["Ga", 0.3333, 0.6667, 0.0], ["Ga", 0.6667, 0.3333, 0.0]], "relaxed_in": "r²SCAN+rVV10"}, "bulk_crystal": {"cell": {"a": 4.42, "c": 27.345}, "sites": [["Ba", "6c", 0, 0, 0.087], ["Ga", "6c", 0, 0, 0.3333]], "relaxed_in": "r²SCAN+rVV10", "starting_structure": "a calculated one from the Alexandria database"}}, "values": {"exfoliation_energy_meV_per_Å2": 44.2, "exfoliation_energy_meV_per_atom": 187, "layer_band_gap_eV": 0.0, "layer_states_at_fermi_level_per_eV_per_atom": 1.28, "layer_work_function_eV": 2.79, "layer_magnetic_order": "none", "layer_thickness_between_outermost_nuclei_Å": 4.66, "layer_strain_when_freed_percent": 0.3, "layer_spacing_in_the_crystal_Å": 9.11, "shortest_contact_between_layers_Å": 5.05}, "ground_state": {"method": "r²SCAN+rVV10", "program": "dft", "energy_above_hull_meV_per_atom": 18, "magnetic_order": "none"}, "notes_on_the_results": {"notes": ["The shortest contact between the crystal's layers is Ba–Ba, which may be partly a chemical bond, unlike those in the van der Waals crystals of our tests.", "The remaining notes are on the crystal's structure and ground state.", "The crystal lies 18 meV per atom above another structure of this formula, one built by analogy with a form of EuGa, in space group P-1."]}, "run_times": {"this_property": ["r²SCAN+rVV10 single point (4 atoms, 1,352 k-points): 30 s on 4 vCPUs (AMD EPYC).", "r²SCAN+rVV10 single point (4 atoms, 1,352 k-points): 25 s on 16 vCPUs (AMD EPYC).", "r²SCAN+rVV10 single point, 2 runs (4 atoms, 169 k-points, cell with vacuum): 15 to 20 s each on 4 vCPUs (AMD EPYC).", "r²SCAN+rVV10 relaxation in a fixed cell, 3 runs (4 atoms, 169 k-points, cell with vacuum): from 33 s (3 steps) to 53 s (4 steps) on 4 vCPUs (AMD EPYC), summing to 2.0 min.", "r²SCAN+rVV10 single point with band energies (4 atoms, 169 k-points, bands at 90 k-points, cell with vacuum): 32 s on 4 vCPUs (AMD EPYC).", "Together these used 21 vCPU-minutes."]}}